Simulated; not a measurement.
{"formula": "HoPdAs", "space_group": "Pnma", "property": "electric field gradients and quadrupole couplings", "method": {"name": "r²SCAN", "program": "our DFT code", "known_error": "In our tests on 74 crystals, 83 quadrupole couplings of various elements lay typically 10% from the measured ones, and within 25% four times in five, though small ones can be far off."}, "notes": ["The gradients are for atoms at rest. Vzz is the tensor's principal value of largest size. A coupling is the size of eQVzz/h, for the isotope's tabulated quadrupole moment Q (Stone, IAEA, INDC(NDS)-0833, 2021).", "In our tests on five metals of lanthanides with 4f in the core, each relaxed in both codes, our DFT code's and VASP's gradients at atoms other than the lanthanide and Pt differed by up to a quarter, and small ones and their asymmetries by more.", "Any hyperfine field from the 4f moments of Ho is left out.", "The remaining notes are on the crystal's structure and ground state.", "Ho is calculated as trivalent, with its 4f electrons held in the core, so their moment and levels are left out. Its PAW file is pslibrary's, regenerated with an added f projector that was set by agreement with VASP."], "caution": "Some of these results are doubtful; see the notes after them.", "values": {"sites": {"Ho": {"Vzz_1e21_V_per_m2": null}, "Pd": {"Vzz_1e21_V_per_m2": null}, "As": {"Vzz_1e21_V_per_m2": 11.5, "asymmetry": 0.31, "Vzz_axis": "at 19° to its shortest bond (to Pd)", "isotope": "75As", "quadrupole_coupling_size_MHz": 86.1, "highest_NQR_line_MHz": 43.8}}}, "structure": {"cell": {"a": 7.023, "b": 4.091, "c": 7.889}, "sites": [["Ho", "4c", 0.0325, 0.25, 0.1928], ["Pd", "4c", 0.1417, 0.25, 0.5632], ["As", "4c", 0.2456, 0.25, 0.8799]], "relaxed_in": "r²SCAN", "starting_structure": "a calculated one from the Materials Project"}, "ground_state": {"method": "r²SCAN", "program": "our DFT code", "energy_above_hull_meV_per_atom": 0, "magnetic_order_without_4f_moments": "none"}, "notes_on_the_results": {"notes": ["In 10²¹ V/m², Vzz comes out as +4.05 (asymmetry 0.79) at Ho. That isn't given as a value, since the 4f electrons are frozen as a round shell, which leaves out their own gradient.", "In 10²¹ V/m², Vzz comes out as +1.08 (asymmetry 0.94) at Pd. That isn't given as a value, since it's what is left of large parts that cancel, on which our codes have disagreed.", "By Löwdin's projections, As's p orbital along the axis of Vzz holds 1.24 electrons, and the two across it 1.34 each on average. These counts move charge from anions to cations, so they compare only between sites with like neighbours, and to about 0.03 electron. In our tests an imbalance of under 0.2 electron followed the gradient poorly.", "Where the asymmetry is near 1, Vzz's sign and axis say little.", "The remaining notes are on the crystal's structure and ground state.", "Learned potentials relaxed some other structures of this formula and put them higher, and DFT didn't calculate them, so one may still be lower.", "The ground state's bands, in r²SCAN, touch or overlap only slightly, and that functional can close a real gap."]}, "run_times": {"this_property": ["Our DFT code, r²SCAN single point with electric field gradients, 2 runs (12 atoms): 16 s (400 k-points) and 26 s (840 k-points) on 16 vCPUs (AMD EPYC).", "Our DFT code, r²SCAN single point (12 atoms, 400 k-points): 18 s on 16 vCPUs (AMD EPYC).", "Together these used 16 vCPU-minutes."]}}